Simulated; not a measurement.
{"formula": "CaCuSi", "space_group": "Imm2", "property": "electric field gradients and quadrupole couplings", "method": {"name": "r²SCAN", "program": "dft", "known_error": "In our tests on 74 crystals, 83 quadrupole couplings of various elements lay typically 10% from the measured ones, and within 25% four times in five, though small ones can be far off."}, "notes": ["The gradients are for atoms at rest. Vzz is the tensor's principal value of largest size. A coupling is the size of eQVzz/h, for the isotope's tabulated quadrupole moment Q (Stone, IAEA, INDC(NDS)-0833, 2021). A site's number counts its element's sites in the structure's order."], "caution": "Some of these results are doubtful; see the notes after them.", "structure": {"cell": {"a": 4.254, "b": 21.074, "c": 7.32}, "sites": [["Ca", "2a", 0, 0, 0], ["Ca", "2b", 0, 0.5, 0.1021], ["Ca", "4d", 0, 0.1651, 0.0985], ["Ca", "4d", 0, 0.3314, 0.0031], ["Cu", "4d", 0, 0.0686, 0.3878], ["Cu", "4d", 0, 0.2271, 0.7217], ["Cu", "4d", 0, 0.3932, 0.3808], ["Si", "4d", 0, 0.1019, 0.7126], ["Si", "4d", 0, 0.2688, 0.3908], ["Si", "4d", 0, 0.4399, 0.7183]], "relaxed_in": "r²SCAN", "starting_structure": "a calculated one from the Alexandria database"}, "values": {"sites": {"Ca1": {"Vzz_1e21_V_per_m2": -0.86, "asymmetry": 0.07, "isotope": "43Ca", "quadrupole_coupling_size_MHz": 0.85, "highest_NQR_line_MHz": 0.182}, "Ca2": {"Vzz_1e21_V_per_m2": 1.29, "asymmetry": 0.82, "isotope": "43Ca", "quadrupole_coupling_size_MHz": 1.28, "highest_NQR_line_MHz": 0.254}, "Ca3": {"Vzz_1e21_V_per_m2": 0.55, "asymmetry": 0.3, "isotope": "43Ca", "quadrupole_coupling_size_MHz": 0.541, "highest_NQR_line_MHz": 0.115}, "Ca4": {"Vzz_1e21_V_per_m2": 1.65, "asymmetry": 0.08, "isotope": "43Ca", "quadrupole_coupling_size_MHz": 1.63, "highest_NQR_line_MHz": 0.349}, "Cu1": {"Vzz_1e21_V_per_m2": 7.97, "asymmetry": 0.07, "Vzz_axis": "at 88° to its shortest bond (to Si)", "isotope": "63Cu", "quadrupole_coupling_size_MHz": 42.4, "highest_NQR_line_MHz": 21.2}, "Cu2": {"Vzz_1e21_V_per_m2": 2.71, "asymmetry": 0.44, "Vzz_axis": "towards a neighbouring Si", "isotope": "63Cu", "quadrupole_coupling_size_MHz": 14.4, "highest_NQR_line_MHz": 7.45}, "Cu3": {"Vzz_1e21_V_per_m2": -2.07, "asymmetry": 0.78, "Vzz_axis": "along a", "isotope": "63Cu", "quadrupole_coupling_size_MHz": 11.0, "highest_NQR_line_MHz": 6.05}, "Si1": {"Vzz_1e21_V_per_m2": 2.77, "asymmetry": 0.27}, "Si2": {"Vzz_1e21_V_per_m2": 2.78, "asymmetry": 0.16}, "Si3": {"Vzz_1e21_V_per_m2": 3.03, "asymmetry": 0.22}}}, "ground_state": {"method": "r²SCAN", "program": "dft", "energy_above_hull_meV_per_atom": 2, "magnetic_order": "none"}, "notes_on_the_results": {"notes": ["By Löwdin's projections, Cu1's d orbitals hold 9.72 electrons, and dxy + dx²−y² − (dxz + dyz)/2 − dz² is −0.05, with z along the axis of Vzz; Cu2's d orbitals hold 9.69 electrons, and dxy + dx²−y² − (dxz + dyz)/2 − dz² is −0.01, with z along the axis of Vzz; Cu3's d orbitals hold 9.70 electrons, and dxy + dx²−y² − (dxz + dyz)/2 − dz² is +0.01, with z along the axis of Vzz. These counts move charge from anions to cations, so they compare only between sites with like neighbours, and to about 0.03 electron. A positive imbalance makes Vzz more positive, but uneven p orbitals, which aren't counted, often outweigh it.", "At Ca1, Ca2, Ca3, Ca4, Si1, Si2 and Si3, a coarser mesh of k-points may change the gradient by up to a quarter, or by 0.04 × 10²¹ V/m² where it is small.", "Where the asymmetry is near 1, Vzz's sign and axis say little."]}, "run_times": {"this_property": ["r²SCAN single point with electric field gradients, 2 runs (18 atoms): 25 s (288 k-points) and 48 s (675 k-points) on 16 vCPUs (AMD EPYC).", "r²SCAN single point (18 atoms, 288 k-points): 34 s on 16 vCPUs (AMD EPYC).", "Together these used 29 vCPU-minutes."]}}